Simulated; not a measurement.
{"layers_of": "NH3", "formula": "H3N", "series": "Only the coverage changes.", "face": "TaSi₂(10-12)", "about": "Part of a network of reactions for the thermal atomic layer deposition of TaSi2 on itself. The slab was cut from the crystal at rev-vdW-DF2's lattice (a = 4.800, c = 6.586 Å), and is 7.6 Å thick, with its lowest 52% of atoms held and Si outermost. In rev-vdW-DF2 it had the lowest surface energy of 24 endings of 6 low-index faces that aren't polar, each in its smallest cell, at chemical potentials midway between those of the film's equilibria with its two neighbouring solids. In rev-vdW-DF2's tests of this slab with Cl, CO and an adatom, a finer k-mesh than the energies' moved an energy of adsorption by up to 0.009 eV (0.6%), a wider cell (where the site was the same) by 0.01 eV (0.7%), and more held layers by 0.06 eV (3.8%), where the percentages are of those energies' mean size.", "method": "Plane-wave PAW DFT in our DFT code. rev-vdW-DF2 made the structures and vibrations, from starts that learned potentials proposed, and r²SCAN+rVV10, optB88-vdW and RPBE are single points on those structures. optB88-vdW is close kin to rev-vdW-DF2, so their agreement shows little. RPBE has no dispersion, so it binds large fragments too weakly, to the slab and to each other. A star marks what is adsorbed. Energies are electronic, with no zero-point energy unless they say so. PET-MAD ran with D3 dispersion. The slab is Ta27Si60, with its lowest 45 atoms held, in a cell of 1.53 nm² by 22.5 Å, with a dipole correction. Its k-mesh is 2×2 shifted for structures and 3×3 shifted for energies, which are extrapolated from a Gaussian smearing of 0.2 eV. Each energy had a search for lower electronic states. rev-vdW-DF2's also tested for a magnet, and the other methods have spin only where it found one. Each layer is the lowest that was found with every copy whole and touching the slab, and with no atom of the slab over about 1.8 Å from its site. It has to repeat with the cell, so an order that doesn't fit is missed. Copies may not come within bonding distance, of about 1.25 single bonds, except by metal, Si or B atoms, or as bare P. Nothing here tests a layer against breaking up, or against a compound of the film.", "known_errors": ["Against 9 binding energies of H, O and small molecules on Ru, Rh and Ir, derived from measurements, the mean absolute error was 0.33 eV (29% of the mean size) in rev-vdW-DF2, 0.49 (43%) in r²SCAN+rVV10, 0.33 (29%) in optB88-vdW and 0.29 (25%) in RPBE. In rev-vdW-DF2, all of them were too strong. RPBE's error is mostly that of NH₃ and two alkanes, which it binds too weakly or not at all. In rev-vdW-DF2, 7 differences between them of over 0.2 eV (0.61 on average) were 25% off, and 100% had the right sign. So rev-vdW-DF2 missed our pass mark (0.2 eV and 25%, with differences under 50% off and 85% right in sign). Trends between faces are barely tested. No measured case had a halogen, a precursor or a large ligand, or was on Mo or a compound.", "Against the 7 densest layers seen in vacuum on Ru and Rh, the mean absolute error was 0.10 of a layer (17% of the mean size) in rev-vdW-DF2, 0.14 (23%) in r²SCAN+rVV10, 0.10 (17%) in optB88-vdW and 0.08 (14%) in RPBE. Ours end where one more molecule binds by under 30 kT, partly at assumed temperatures, and Cl's and Br's were 56% and 31% too dense in rev-vdW-DF2, though slow sticking may limit the measured ones. Against 2 measured falls of binding with coverage on Ru, the mean absolute error was 0.18 eV (41% of the mean size) in rev-vdW-DF2, 0.15 (34%) in r²SCAN+rVV10, 0.18 (40%) in optB88-vdW and 0.07 (16%) in RPBE. So rev-vdW-DF2 met our pass mark (20% in the layers, and 0.2 eV and 50% in the falls). No measured case was of a large ligand, or on Mo or a compound.", "For 42 random fragments and faces, a search twice as long from another seed differed by 0.010 eV a copy on average over 216 counts (4% of their mean change with coverage), and 0.24 at worst, where no atom of the slab had moved by over 0.8 Å. Where one had, it was 0.037 eV a copy on average over 69 counts (11% of their mean change with coverage), and 0.23 at worst.", "In 54 random cases with no spin in the narrower cells, VASP's r²SCAN+rVV10 gave the changes in a copy's mean energy with coverage within 0.011 eV of this program's on average (2.4% of their mean size), and 0.05 eV at worst."], "search": "At each count the learned potential PET-MAD began 80 to 96 relaxations, of ordered and random arrangements and of changes to the lowest. Another learned potential also ranked the lowest, with short anneals. DFT relaxed up to 4 of each count, and a lower one may exist.", "reaction": "NH3(g) → NH3*", "how_to_read": "A further copy's energy is the mean for those added since the row before. Structures have z from the clean slab's highest atom, and leave out H. Distances between copies leave out H. Only the last listed copy vibrates, with everything else still, and it needn't be a typical one.", "clean_face_in_rev-vdW-DF2": {"sides_Å": [[14.3, 0.0], [-4.64, 10.68]], "repeats_of_its_smallest_cell": 3, "work_function_eV": 4.94, "highest_atoms_Å": "Si 5.92 6.02 -2.36; Si 2.70 2.46 -2.36; Si 9.14 9.58 -2.36; Si 8.87 4.92 -1.91; Si 5.65 1.36 -1.91; Si -2.21 8.48 -1.91; Si 10.40 1.93 -1.41; Si 2.54 9.04 -1.41; Si -0.68 5.49 -1.41; Ta 6.73 8.53 -1.60; Ta 3.51 4.97 -1.60; Ta 0.29 1.41 -1.60; Ta 6.55 3.79 -1.23; Ta 3.32 0.23 -1.23; Ta 9.77 7.35 -1.23; Ta 7.91 0.91 -0.78; Ta 0.05 8.03 -0.78; Ta 11.13 4.47 -0.78; Si 12.21 0.26 -0.68; Si 4.35 7.38 -0.68; Si 1.12 3.83 -0.68; Si 7.38 6.23 -0.38; Si 4.16 2.67 -0.38; Si -3.71 9.79 -0.38; Si 4.90 9.77 -0.04; Si 1.68 6.21 -0.05; Si 12.76 2.65 -0.04; Si 8.87 3.31 0.00; Si 1.00 10.43 0.00; Si -2.22 6.87 0.00"}, "layers": [{"copies": 1, "per_nm²": 0.7, "each_further_copy_eV": {"rev-vdW-DF2": -0.89, "r²SCAN+rVV10": -0.98, "optB88-vdW": -0.87, "RPBE": -0.45, "range": "0.53 eV, 66% of their mean size (0.11 eV without RPBE)", "signs": "agree"}, "in_rev-vdW-DF2": {"copies_by_their_bonds": {"N to 1 Ta": 1}, "bonds_to_the_slab_Å": {"N–Ta": "2.37"}, "mean_bader_charge_e": 0.05, "work_function_eV": 4.34, "largest_move_of_a_slab_atom_Å": 0.14, "the_last_copy's_wavenumbers_cm-1": "118 161 218 307 605 617 1197 1581 1582 3306 3413 3426", "structure_Å": "N 7.87 1.15 1.71"}}, {"copies": 4, "per_nm²": 2.6, "each_further_copy_eV": {"rev-vdW-DF2": -0.64, "r²SCAN+rVV10": -0.7, "optB88-vdW": -0.63, "RPBE": -0.18, "range": "0.52 eV, 97% of their mean size (0.07 eV without RPBE)", "signs": "agree"}, "mean_of_all_copies_eV": {"rev-vdW-DF2": -0.7, "r²SCAN+rVV10": -0.77, "optB88-vdW": -0.69, "RPBE": -0.25}, "in_rev-vdW-DF2": {"copies_by_their_bonds": {"N to 1 Ta": 3, "N to 1 Si": 1}, "bonds_to_the_slab_Å": {"N–Si": "2.08", "N–Ta": "2.39 to 2.41"}, "to_the_nearest_other_copy_Å": "4.88 to 5.55", "mean_bader_charge_e": 0.0, "work_function_eV": 3.11, "largest_move_of_a_slab_atom_Å": 0.22, "the_last_copy_is_bonded": "N to 1 Si", "the_last_copy's_wavenumbers_cm-1": "87 103 128 249 608 630 1162 1566 1575 3262 3391 3435", "structure_Å": "N 9.37 7.35 1.26; N 6.13 3.70 1.27; N 0.03 8.29 1.70; N -0.74 2.17 1.90"}}, {"copies": 6, "per_nm²": 3.9, "each_further_copy_eV": {"rev-vdW-DF2": -0.36, "r²SCAN+rVV10": -0.37, "optB88-vdW": -0.35, "RPBE": 0.21, "range": "0.58 eV, 180% of their mean size (0.02 eV without RPBE)", "signs": "differ, but only by RPBE's"}, "mean_of_all_copies_eV": {"rev-vdW-DF2": -0.59, "r²SCAN+rVV10": -0.64, "optB88-vdW": -0.58, "RPBE": -0.1}, "in_rev-vdW-DF2": {"copies_by_their_bonds": {"N to 1 Ta": 6}, "bonds_to_the_slab_Å": {"N–Ta": "2.41 to 2.44"}, "to_the_nearest_other_copy_Å": "3.66", "mean_bader_charge_e": -0.03, "work_function_eV": 2.9, "largest_move_of_a_slab_atom_Å": 0.19, "the_last_copy's_wavenumbers_cm-1": "117 170 172 278 576 584 1145 1551 1557 3271 3397 3407", "structure_Å": "N 9.23 7.57 1.24; N 6.02 4.01 1.24; N 2.80 0.45 1.24; N 8.10 1.04 1.72; N 0.23 8.15 1.72; N 11.32 4.60 1.72"}}, {"copies": 7, "per_nm²": 4.6, "each_further_copy_eV": {"rev-vdW-DF2": -0.14, "r²SCAN+rVV10": -0.13, "optB88-vdW": -0.13, "RPBE": 0.31, "range": "0.45 eV, 254% of their mean size (0.01 eV without RPBE)", "signs": "differ, but only by RPBE's"}, "mean_of_all_copies_eV": {"rev-vdW-DF2": -0.52, "r²SCAN+rVV10": -0.56, "optB88-vdW": -0.52, "RPBE": -0.04}, "in_rev-vdW-DF2": {"copies_by_their_bonds": {"N to 1 Ta": 6, "N to 1 Si": 1}, "bonds_to_the_slab_Å": {"N–Si": "2.18", "N–Ta": "2.41 to 2.45"}, "to_the_nearest_other_copy_Å": "3.56 to 3.65", "mean_bader_charge_e": -0.05, "work_function_eV": 2.62, "largest_move_of_a_slab_atom_Å": 0.18, "the_last_copy_is_bonded": "N to 1 Si", "the_last_copy's_wavenumbers_cm-1": "86 114 160 192 524 560 1102 1552 1579 3219 3359 3420", "structure_Å": "N 9.23 7.58 1.24; N 6.02 4.01 1.24; N 2.88 0.42 1.25; N 8.06 1.03 1.71; N 0.18 8.13 1.72; N 11.18 4.63 1.72; N -0.73 2.01 1.94"}}, {"copies": 8, "per_nm²": 5.2, "each_further_copy_eV": {"rev-vdW-DF2": 0.09, "r²SCAN+rVV10": 0.11, "optB88-vdW": 0.11, "RPBE": 0.48, "range": "0.39 eV, 197% of their mean size (0.02 eV without RPBE)", "signs": "agree"}, "mean_of_all_copies_eV": {"rev-vdW-DF2": -0.45, "r²SCAN+rVV10": -0.48, "optB88-vdW": -0.44, "RPBE": 0.03}, "in_rev-vdW-DF2": {"copies_by_their_bonds": {"N to 1 Ta": 5, "N to 1 Si": 3}, "bonds_to_the_slab_Å": {"N–Si": "2.08 to 2.23", "N–Ta": "2.39 to 2.46"}, "to_the_nearest_other_copy_Å": "3.14 to 4.79", "mean_bader_charge_e": -0.07, "work_function_eV": 2.33, "largest_move_of_a_slab_atom_Å": 0.18, "the_last_copy_is_bonded": "N to 1 Si", "the_last_copy's_wavenumbers_cm-1": "74 105 135 178 479 532 1082 1552 1578 3208 3358 3424", "structure_Å": "N 2.56 5.65 1.95; N 9.30 7.60 1.30; N 7.89 1.15 1.68; N 11.24 4.58 1.73; N 6.57 6.03 1.39; N 2.84 0.61 1.22; N -0.01 8.20 1.71; N -0.82 1.88 1.99"}}], "denser_layers": "With 9 copies PET-MAD's relaxations left no such layer: a copy rose out of contact with the slab (32 starts). DFT didn't try that count. So the last row is where the search ended, and a real layer may saturate before or after it.", "whether_the_methods_agree_on_further_copies": {"margin_eV": 0.05, "on_each_member's_sign": {"agree": 3, "disagree": 2}, "on_each_pair's_order": {"agree": 10, "disagree": 0}}, "run_times": ["a search for a fragment's layers with the learned potential PET-MAD (127 atoms): 2,029 s on 16 vCPUs (AMD EPYC).", "anneals by molecular dynamics, and relaxations with a learned potential, and not DFT, 5 runs (91 to 119 atoms): 92 to 135 s each on one shared H100.", "relaxations with a learned potential, and not DFT, 5 runs (91 to 119 atoms): 1 s each on one shared H100.", "rev-vdW-DF2 relaxation of a slab in our DFT code, 19 runs (87 to 119 atoms): 36 to 361 s each on 16 vCPUs (AMD EPYC).", "rev-vdW-DF2 single point on a slab in our DFT code, with a search for lower electronic states, 7 runs (87 to 119 atoms): 24 to 543 s each on 16 vCPUs (AMD EPYC).", "r²SCAN+rVV10 single point on a slab in our DFT code, with a search for lower electronic states, 6 runs (87 to 119 atoms): 109 to 266 s each on 16 vCPUs (AMD EPYC).", "optB88-vdW single point on a slab in our DFT code, with a search for lower electronic states, 6 runs (87 to 119 atoms): 45 to 126 s each on 16 vCPUs (AMD EPYC).", "RPBE single point on a slab in our DFT code, with a search for lower electronic states, 6 runs (87 to 119 atoms): 39 to 96 s each on 16 vCPUs (AMD EPYC).", "rev-vdW-DF2 force constants of an adsorbate by finite differences in our DFT code, 5 runs (91 to 119 atoms): 542 to 667 s each on 16 vCPUs (AMD EPYC)."]}